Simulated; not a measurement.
{"formula": "AgIn3P2Te2", "space_group": "P-4m2", "property": "Pockels effect", "method": {"name": "r²SCAN perturbation theory for χ⁽²⁾, the Raman tensors and the Born charges, and r²SCAN+rVV10 finite displacements for the vibrations at Γ, in a clamped cell at 0 K and at low optical frequency", "program": "The DFT code, with our own scripts for combining those by Veithen, Gonze and Ghosez's formula", "known_error": "The error of these figures isn't known, since our tests against measurement counted no such run."}, "notes": ["If spin–orbit coupling, which this response leaves out, makes the real gap narrower than r²SCAN's is without it, the electrons' response is probably larger, and if it closes or inverts the gap these values don't hold.", "The remaining notes are on the crystal's structure and ground state.", "The ground state's two gaps alone don't show whether spin–orbit coupling has inverted the bands.", "r²SCAN+rVV10 puts Cu's and Ag's filled d levels too high, so such a compound's gap is typically 0.6 to 1.1 eV too narrow, and can close.", "With spin–orbit coupling a gap in r²SCAN+rVV10 is usually too narrow, unless the bands are inverted, so it needn't be nearer the real one than the gap without."], "caution": "Some of these results are doubtful; see the notes after them.", "structure": {"cell": {"a": 4.301, "c": 12.629}, "sites": [["Ag", "1a", 0, 0, 0], ["In", "1d", 0, 0, 0.5], ["In", "2f", 0.5, 0.5, 0.2755], ["P", "2g", 0, 0.5, 0.3877], ["Te", "2g", 0, 0.5, 0.8642]], "relaxed_in": "r²SCAN+rVV10", "starting_structure": "a calculated one, made by putting other elements into a structure from the Materials Project or the Crystallography Open Database and relaxing it with the learned potential PET-OMat"}, "values": {"largest_r_pm_per_V": null, "largest_n3r_pm_per_V": null, "largest_n3r_over_the_permittivity_along_the_field_pm_per_V": null}, "ground_state": {"method": "r²SCAN+rVV10", "program": "dft", "energy_above_hull_meV_per_atom": 25, "magnetic_order": "none"}, "notes_on_the_results": {"notes": ["This run failed a check, so its figures are only in these notes, as calculated, and aren't given as values. In r²SCAN+rVV10 the least direct gap is only 0.33 eV, under our limit of 0.7 eV, below which a response of third order depends strongly on the gap, and may not be converged.", "The electrons' response keeps r²SCAN's own gap, which is about 0.4 eV on its k-mesh, though a mesh can miss the band edges. The cell is clamped, as above its acoustic resonances, so the part that a piezoelectric strain adds is left out.", "r in pm/V, with its electrons' and its ions' parts in brackets, and x, y and z along a, b and c: r₁₃ = −4.07 (−3.56, −0.51), r₅₁ = −3.05 (−3.60, +0.54), and symmetry gives the rest.", "The largest coefficient for any polarisation of the light and direction of the field is 4.10 pm/V, for light polarised at θ = 72° from z and φ = 0° from x, and a field at θ = 27° from z and φ = 0° from x. The clamped permittivity along that field is 12.5.", "Of that coefficient, taken as positive, the electrons give +3.83 pm/V and the ions +0.26. The ions' largest parts come from the vibrations at 300 cm⁻¹ (+0.20 pm/V, with its kinetic energy 83% on P and 17% on In), 184 cm⁻¹ (+0.12 pm/V, with 69% on In and 29% on Te) and 132 cm⁻¹ (+0.12 pm/V, with 55% on Te and 44% on Ag).", "The electrons' refractive index n at low frequency is 3.220 for light polarised across c and 3.204 along it. A field E changes the refractive index n by −n³rE/2.", "The product n³r reaches 137 pm/V, for about the same light and field as r.", "The ratio of n³r to the clamped permittivity along the field reaches 11.0 pm/V, for light polarised along a and a field along c. There n is 3.220, the clamped permittivity is 12.3, and r is 4.07 pm/V, of which the electrons give +3.56 pm/V and the ions +0.51. The ions' largest parts come from the vibrations at 300 cm⁻¹ (+0.25 pm/V, with its kinetic energy 83% on P and 17% on In) and 184 cm⁻¹ (+0.15 pm/V, with 69% on In and 29% on Te)."]}, "run_times": {"this_property": ["r²SCAN DFPT Raman tensors and χ⁽²⁾ with their ground state (8 atoms, 72 k-points, 2,400-point k-mesh for the density and further k-points of its own for the field's response): 9.7 min on 16 vCPUs (AMD EPYC).", "r²SCAN+rVV10 finite-difference Γ-point phonons with their ground state (8 atoms, 144 k-points): 72 s on 16 vCPUs (AMD EPYC).", "r²SCAN DFPT permittivity and Born charges with their ground state (8 atoms, 144 k-points, 1,125-point k-mesh for the density and further k-points of its own for the field's response): 57 s on 16 vCPUs (AMD EPYC).", "Together these used 3.2 vCPU-hours."]}}